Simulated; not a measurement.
{"formula": "Sr2HgO2I2", "space_group": "C2/m", "property": "effective masses", "method": {"name": "r²SCAN+rVV10 without spin–orbit coupling or phonons, as the bare bands' conductivity masses, averaged over each edge's carriers at 300 K", "program": "The DFT code and BoltzTraP2 26.3.1", "known_error": "In our tests against HSE06 with spin–orbit coupling, r²SCAN's mean masses were 8% off for the electrons of 12 semiconductors and 13% off for the holes of nine, which were mostly too light."}, "notes": ["A carrier's mass is the harmonic mean over directions.", "The distance to the next band is the least at one k-point, among the states within 0.1 eV of the edge.", "Spin–orbit coupling on its heavy atoms can change the masses markedly.", "Coordinates of k are in the reciprocal axes of the conventional cell.", "The remaining notes are on the crystal's structure and ground state.", "The gap in r²SCAN+rVV10 is typically 20 to 30% too narrow, by our tests.", "With spin–orbit coupling a gap in r²SCAN+rVV10 is usually too narrow, so it needn't be nearer the real one than the gap without."], "structure": {"cell": {"a": 12.119, "b": 4.182, "c": 8.543, "beta": 123.5}, "sites": [["Sr", "4i", 0.1981, 0, 0.7845], ["Hg", "2a", 0, 0, 0], ["O", "4i", 0.1875, 0, 0.0653], ["I", "4i", 0.421, 0, 0.6359]], "relaxed_in": "r²SCAN+rVV10", "starting_structure": "a calculated one from the Alexandria database"}, "values": {"electron_mass_mₑ": 0.45, "electron_masses_by_direction_mₑ": {"at 4° from a": 0.4, "at 4° from the normal to the ab plane": 0.43, "along b": 0.55}, "electron_density_of_states_mass_mₑ": 0.44, "effective_density_of_conduction_states_at_300_K_per_cm3": 7.3e+18, "conduction_bottom_at": "Γ", "distance_to_the_next_conduction_band_eV": 1.65, "hole_mass_mₑ": 1.0, "hole_masses_by_direction_mₑ": {"at 12° from [101]": 1.7, "across that direction": 0.85}, "hole_density_of_states_mass_mₑ": 1.6, "effective_density_of_valence_states_at_300_K_per_cm3": 5.1e+19, "valence_top_at": "near k = (0.99, 0.11, −0.5)", "distance_to_the_next_valence_band_eV": 0.14}, "ground_state": {"method": "r²SCAN+rVV10", "program": "dft", "energy_above_hull_meV_per_atom": 0, "magnetic_order": "none"}, "run_times": {"this_property": ["r²SCAN+rVV10 single point with band energies, 2 runs (7 atoms, 60 k-points): 7 s (bands at 1 k-point) and 25 s (bands at 86 k-points) on 4 vCPUs (Intel Xeon).", "r²SCAN+rVV10 single point with band energies, 4 runs (7 atoms, 60 k-points): from 9 s (bands at 288 k-points) to 13 s (bands at 320 k-points) on 16 vCPUs (Intel Xeon), summing to 46 s.", "BoltzTraP2, band interpolation and Boltzmann transport (7 atoms, 3 bands, 594 irreducible k-points): 6 s on 4 vCPUs (AMD EPYC).", "Together these used 15 vCPU-minutes."]}}